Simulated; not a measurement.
{"formula": "LaTe3", "space_group": "Cmcm", "property": "the elastic constants, and the bulk, shear and Young's moduli, in HSE06+D3", "method": {"name": "small strains in HSE06, starting from the crystal as relaxed in HSE06+D3", "program": "dft", "run_in": "HSE06+D3", "as_run": ["The DFT code strained the relaxed crystal in HSE06+D3. Its stresses are corrected for a coarse k-mesh by runs of r²SCAN+rVV10. r²SCAN+rVV10 has next to no gap there, so a second coarse mesh checks that correction."], "by_quantity": ["bulk modulus: HSE06+D3, Hill's mean"], "in_general": "The crystal is relaxed in HSE06, with D3 dispersion if its ground state is in HSE06+D3 or has layers, chains or molecules, and strained slightly along each independent direction, in its magnetic order. Each cell's atoms are relaxed on a coarse k-mesh, and r²SCAN's change of stress on a fine one corrects for that, except in magnetic, correlated or nearly gapless insulators. The moduli are Hill's means at 0 K. The DFT code relaxes the crystal and each strained cell's atoms, and gives the stresses. Our own scripts combine them and fit the constants.", "caveats": ["Those differ slightly, which adds to the error of any difference between the runs, and can by itself fail a check."]}, "notes": ["The DFT code strained the relaxed crystal in HSE06+D3. Its stresses are corrected for a coarse k-mesh by runs of r²SCAN+rVV10. r²SCAN+rVV10 has next to no gap there, so a second coarse mesh checks that correction."], "caution": "Some of these results are doubtful; see the notes after them.", "values": {"bulk_modulus_in_HSE06+D3_in_GPa": 53, "shear_modulus_in_HSE06+D3_in_GPa": 32, "Young's_modulus_in_HSE06+D3_in_GPa": 81}, "structure": {"cell": {"a": 4.345, "b": 25.471, "c": 4.334}, "sites": [["La", "4c", 0, 0.1672, 0.25], ["Te", "4c", 0, 0.2963, 0.25], ["Te", "4c", 0, 0.5673, 0.25], ["Te", "4c", 0, 0.9327, 0.25]], "relaxed_in": "HSE06+D3", "starting_structure": "a calculated one from the Materials Project"}, "notes_on_the_results": {"notes": ["Elastic constants in GPa (atoms relaxed under strains of about 2%, x along a and y in the plane of a and b): C₁₁ = 111, C₁₂ = 17.3, C₁₃ = 67.2, C₂₂ = 75.0, C₂₃ = 18.0, C₃₃ = 112, C₄₄ = 24.3, C₅₅ = 62.1, C₆₆ = 24.6.", "A polycrystal, by Hill's mean: bulk modulus 52.7 GPa, shear modulus 32.4 GPa, Young's modulus 80.6 GPa, Poisson's ratio 0.25.", "A strain moves atoms by up to 0.06 Å, so a constant may depend on the strain's size.", "With 100 k-points on the coarse mesh in place of 60, the bulk and shear moduli are 52.7 and 33.1 GPa, and single strains' stiffnesses move by up to 4%.", "Held at HSE06+D3's lattice and not its own, and with its atoms relaxed, r²SCAN+rVV10 gives a bulk modulus of 65.8 GPa and a shear modulus of 33.4 GPa."], "on_the_method": {"caveats": ["With 100 k-points on the coarse mesh in place of 60, the bulk and shear moduli are 52.7 and 33.1 GPa, and single strains' stiffnesses move by up to 4%."]}}, "run_times": {"this_calculation": ["r²SCAN+rVV10 relaxation in a fixed cell for the elastic constants, 7 runs (8 atoms, 16×16×16 k-mesh): from 3.3 min (4 steps) to 8.4 min (6 steps) on 16 vCPUs (AMD EPYC), summing to 44 min.", "HSE06+D3 relaxation in a fixed cell for the elastic constants, 6 runs (8 atoms, 60 k-points): from 3.6 min (4 steps) to 13 min (5 steps) on 16 vCPUs, summing to 36 min.", "r²SCAN+rVV10 single point for the elastic constants, 12 runs (8 atoms): from 9 s (60 k-points) to 14 s (100 k-points) on 4 vCPUs (Intel Xeon), summing to 2.3 min.", "r²SCAN+rVV10 single point for the elastic constants, 6 runs (8 atoms, 16×16×16 k-mesh): 63 to 95 s each on 16 vCPUs (AMD EPYC), summing to 7.4 min.", "HSE06+D3 single point for the elastic constants, 6 runs (8 atoms, 100 k-points): 2.4 to 6.3 min each on 16 vCPUs, summing to 28 min.", "Together these used 31 vCPU-hours."]}}